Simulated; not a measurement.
{"molecule": "Ir(MeCp)", "what": "How (methylcyclopentadienyl)iridium ionises, takes up an electron and breaks into ions, in the gas", "formula": "C6H7Ir", "ligands": {"MeCp": "methylcyclopentadienyl"}, "about": "Each species is calculated as one molecule in vacuum, in its lowest form found. Molecules are chosen to fill series, and some have never been made.", "series": ["The ions of M(MeCp), in the gas", "The ions of IrX, in the gas", "The ions of Ir(MeCp)(C2H4)ₙ, in the gas", "The ions of Ir(MeCp)(CO)ₙ, in the gas", "Ions by the loss of MeCp from M(MeCp), in the gas", "Ions by the loss of X from IrX, in the gas", "Ions by the loss of MeCp from Ir(MeCp)(C2H4)ₙ, in the gas", "Ions by the loss of MeCp from Ir(MeCp)(CO)ₙ, in the gas"], "method": {"program": "PySCF 2.15.1, with density fitting. Our own code converges most of its orbitals, by direct minimisation, moves the atoms, and does some of its sums in a faster order.", "structures": "Relaxed in ωB97X-D3(BJ) and def2-TZVP (def2-SVP on C and H past 12 atoms), with core potentials beyond Kr, and with diffuse s and p functions for an anion. Differences of its forces gave the harmonic vibrations. Hirshfeld's charges and spins rest on spherical, spin-restricted Hartree–Fock atoms in their ground configurations, with fractional fillings.", "search": "A neutral's shapes, conformers and spins were searched with the learned potential OrbMol-v2, and then with DFT. Each ion was relaxed in its likely spins, first in def2-SVP, from the neutral's structure, from forms that the potential proposed and, with up to 8 atoms, from stretched and bent ones. It's the lowest form that any start reached, even if its bonds changed. Other isomers weren't searched for, and may lie lower.", "energies": "Differences of single points on those structures, with all electrons and scalar relativity (X2C), in x2c-TZVPPall with diffuse s, p and d functions (on H, x2c-TZVPall with a diffuse s). Each electronic state is the lowest found in ωB97X-D3(BJ), and the other methods start from it. Open shells are unrestricted, and so is a singlet where that was found to lower it. The main method is ωB97M-V, whose VV10 term is added after convergence, and B2GP-PLYP is a double hybrid. Each species has the spin that is lowest in ωB97M-V, unless all three other functionals put another lower. PBE0, and r²SCAN more so, tend to spread a hole or an extra electron too widely, which makes such ions too stable. An anion counts only if it holds its electron, in ωB97M-V and at its own structure, since the energy of one that doesn't depends on the basis.", "CCSD(T)": "On BHandHLYP's determinant of the same state, in x2c-QZVPPall with diffuse s to f functions (on H, x2c-TZVPPall with diffuse s and p). The empty orbitals are cut to the natural ones with fillings over about 10⁻⁴, and MP2 adds the rest. The valence is correlated, with the outer core of groups 1 to 12 and the filled d shell of groups 13 and 14. It isn't extrapolated to a complete basis.", "shared_terms": "Every method's value includes the same spin–orbit shift, from two-component X2C with Boettger's screening, in a split-valence basis, with 30% exact and 70% non-collinear Slater exchange, whose spin part is scaled where a transition metal's spin would otherwise change. In tests that scaling itself lowered a state by up to 0.14 eV (2% of an ionisation energy), and which states had it isn't recorded. The shift can also miss much of a degenerate level's lowering, which matters most in small radicals of heavy metals. Adiabatic values and thresholds are for 0 K, with the same unscaled zero-point energies. Vertical ones have none. An affinity is positive where the anion lies below the neutral.", "neutrals_whose_search_was_refined_in_PBE0-D3(BJ)_in_dft": ["Ir(MeCp)", "MeCp"]}, "checks_against_measurements": ["On 24 measured vertical ionisation energies of transition metals' compounds (d⁰ and d¹⁰ halides and oxides, metallocenes and two carbonyls), ωB97M-V is off by a mean of 0.22 eV (2.3%), which passes the limit of 5% that was set beforehand, as do its trends. It had no case like this one, so this counts as unchecked.", "On 23 measured adiabatic ionisation energies of transition metals' compounds (small oxides, carbonyls, Cp compounds and three monofluorides), ωB97M-V is off by a mean of 0.22 eV (2.9%), which passes the limit of 5% that was set beforehand, as do its trends. It had no case like this one, so this counts as unchecked.", "On 36 measured adiabatic electron affinities of transition metals' compounds (mostly oxides and carbonyls, with only two halides), ωB97M-V is off by a mean of 0.20 eV (9.8%), which passes the limit of 12% that was set beforehand, as do its trends. It had no case like this one, so this counts as unchecked.", "On 14 measured vertical detachment energies (two thirds of them of metal halides' closed-shell anions), ωB97M-V is off by a mean of 0.13 eV (2.7%), but that is too few to judge. It gave no value for 1 more. Its mean signed error is -2.0%, and its largest is 0.22 eV. Its differences between related molecules are 17% off, and 5 of the 5 that are clearly not zero have the right sign. The other methods' mean errors are PBE0-D3(BJ) 11.1% on 14, r²SCAN-D4 15.0% on 14, B2GP-PLYP-D3(BJ) 5.4% on 14, CCSD(T) 1.2% on 14.", "On 16 measured thresholds of dissociative ionisation (of halomethanes, three hydrides and three carbonyls), ωB97M-V is off by a mean of 0.25 eV (2.1%), which passes the limit of 3% that was set beforehand, as do its trends. It had no case like this one, so this counts as unchecked.", "Vertical affinities and the other thresholds have no check of their own."], "check_of_the_search": "120 of these molecules, of up to 25 atoms, were drawn at random and calculated again from other starts, with twice the search. Of 63 main-group ones, 59 kept their ionisation energies and adiabatic affinity within 0.05 eV (about 0.5% of an ionisation energy), and in 1 a value changed by over 0.2 eV or only one search found the ion. Of 57 with a transition metal, 54 kept their ionisation energies and adiabatic affinity within 0.05 eV (about 0.5% of an ionisation energy), and in none a value changed by over 0.2 eV or only one search found the ion.", "check_in_a_second_code": "Psi4 1.11 repeated ωB97M-V's single points for 56 small molecules drawn at random, from its own first guess and with no search for the electronic state. Of 99 adiabatic ionisation energies and affinities, 88 agree within 0.02 eV (about 0.2% of an ionisation energy, or 1% of an affinity), and 9 differ by over 0.1 eV. In 8 of those Psi4's total energies are the higher, as they would be if it stopped in a higher state. The median difference is 0.3 meV. ", "doubts": ["Some of these results are doubtful; see the notes after them."], "ionisation": {"vertical_ionisation_energy": {"eV": {"ωB97M-V": 6.32, "PBE0-D3(BJ)": 6.39, "r²SCAN-D4": 6.5, "B2GP-PLYP-D3(BJ)": 6.29, "CCSD(T)": 6.38}, "agreement": "They agree on its sign, and span 0.21 eV (3% of ωB97M-V's).", "of_which_eV": {"spin–orbit": -0.09}}, "adiabatic_ionisation_energy": {"eV": {"ωB97M-V": 6.18, "PBE0-D3(BJ)": 6.22, "r²SCAN-D4": 6.38, "B2GP-PLYP-D3(BJ)": 6.13, "CCSD(T)": 6.23}, "agreement": "They agree on its sign, and span 0.25 eV (4% of ωB97M-V's).", "of_which_eV": {"zero-point": 0.01, "spin–orbit": 0.02}}, "the_ion's_relaxation_from_the_neutral's_structure_in_ωB97M-V_eV": -0.26, "the_orbital_that_is_emptied_in_ωB97M-V": {"percent_on": {"Ir 5d": 34, "C 2p": 31, "Ir 6s": 27, "beyond the free atoms' filled and partly filled shells": 5}, "rms_radius_Å": 1.9, "without_that_electron_it_is_a": "doublet"}}, "attachment": {"vertical_electron_affinity": {"eV": {"ωB97M-V": 0.92, "PBE0-D3(BJ)": 0.96, "r²SCAN-D4": 1.05, "B2GP-PLYP-D3(BJ)": 0.98, "CCSD(T)": 1.09}, "agreement": "They agree on its sign, and span 0.17 eV (18% of ωB97M-V's).", "of_which_eV": {"spin–orbit": -0.06}}, "adiabatic_electron_affinity": {"eV": {"ωB97M-V": 1.07, "PBE0-D3(BJ)": 1.08, "r²SCAN-D4": 1.17, "B2GP-PLYP-D3(BJ)": 1.11, "CCSD(T)": 1.23}, "agreement": "They agree on its sign, and span 0.16 eV (15% of ωB97M-V's).", "of_which_eV": {"zero-point": 0.03, "spin–orbit": -0.07}}, "anion's_vertical_detachment_energy": {"eV": {"ωB97M-V": 1.08, "PBE0-D3(BJ)": 1.16, "r²SCAN-D4": 1.27, "B2GP-PLYP-D3(BJ)": 1.21, "CCSD(T)": 1.34}, "agreement": "They agree on its sign, and span 0.26 eV (24% of ωB97M-V's).", "of_which_eV": {"spin–orbit": -0.14}}, "the_ion's_relaxation_from_the_neutral's_structure_in_ωB97M-V_eV": -0.14, "the_extra_electron's_orbital_in_the_relaxed_anion_in_ωB97M-V": {"percent_on": {"Ir 6s": 69, "Ir 5d": 7, "C 2p": 6, "beyond the free atoms' filled and partly filled shells": 16}, "rms_radius_Å": 2.1, "without_that_electron_it_is_a": "triplet"}}, "breaking": {"a_threshold_is": "The least energy that an electron has to bring, for two parts at rest in their lowest forms. An ion can appear later than that, since no barrier or rate of breaking is calculated, and attachment happens only at the molecule's resonances, which aren't calculated either. A negative threshold means that the step gives out energy. To break a bond into neutrals or an ion pair, an electron usually has to excite the molecule first, which can take several eV more than the energy given. Only the breaks that are listed were calculated, and another, such as one within a ligand or the loss of H2 or HX, may need less.", "breaks": [{"parts": [{"species": "Ir", "name": "iridium atom", "spins": {"Ir": "quartet", "Ir⁺": "quintet", "Ir⁻": "triplet"}, "in_ωB97M-V_eV": {"adiabatic ionisation energy": 8.86, "adiabatic electron affinity": 1.39}}, {"species": "MeCp", "name": "methylcyclopentadienyl radical", "spins": {"MeCp": "doublet", "MeCp⁺": "triplet", "MeCp⁻": "singlet"}, "in_ωB97M-V_eV": {"adiabatic ionisation energy": 8.0, "adiabatic electron affinity": 1.6}}], "thresholds": [{"bond dissociation energy at 0 K": "Ir(MeCp) → Ir + MeCp", "eV": {"ωB97M-V": 2.83, "PBE0-D3(BJ)": 2.84, "r²SCAN-D4": 2.99, "B2GP-PLYP-D3(BJ)": 3.05, "CCSD(T)": 3.01}, "agreement": "They agree on its sign, and span 0.22 eV (8% of ωB97M-V's).", "of_which_eV": {"zero-point": -0.09, "spin–orbit": -0.37}}, {"dissociative ionisation": "e⁻ + Ir(MeCp) → Ir⁺ + MeCp + 2 e⁻", "eV": {"ωB97M-V": 11.69, "PBE0-D3(BJ)": 11.7, "r²SCAN-D4": 11.84, "B2GP-PLYP-D3(BJ)": 11.86, "CCSD(T)": 11.68}, "agreement": "They agree on its sign, and span 0.18 eV (2% of ωB97M-V's).", "of_which_eV": {"zero-point": -0.09, "spin–orbit": -0.31}, "dissociation_energy_of_Ir(MeCp)⁺_into_these_in_ωB97M-V_eV": 5.5}, {"dissociative ionisation": "e⁻ + Ir(MeCp) → Ir + MeCp⁺ + 2 e⁻", "eV": {"ωB97M-V": 10.83, "PBE0-D3(BJ)": 10.75, "r²SCAN-D4": 10.84, "B2GP-PLYP-D3(BJ)": 10.93, "CCSD(T)": 11.09}, "agreement": "They agree on its sign, and span 0.34 eV (3% of ωB97M-V's).", "of_which_eV": {"zero-point": -0.06, "spin–orbit": -0.37}, "dissociation_energy_of_Ir(MeCp)⁺_into_these_in_ωB97M-V_eV": 4.64}, {"dissociative attachment": "e⁻ + Ir(MeCp) → Ir⁻ + MeCp", "eV": {"ωB97M-V": 1.43, "PBE0-D3(BJ)": 1.43, "r²SCAN-D4": 1.4, "B2GP-PLYP-D3(BJ)": 1.54, "CCSD(T)": 1.35}, "agreement": "They agree on its sign, and span 0.19 eV (13% of ωB97M-V's).", "of_which_eV": {"zero-point": -0.09, "spin–orbit": -0.14}, "dissociation_energy_of_Ir(MeCp)⁻_into_these_in_ωB97M-V_eV": 2.5}, {"dissociative attachment": "e⁻ + Ir(MeCp) → Ir + MeCp⁻", "eV": {"ωB97M-V": 1.22, "PBE0-D3(BJ)": 1.3, "r²SCAN-D4": 1.49, "B2GP-PLYP-D3(BJ)": 1.39, "CCSD(T)": 1.35}, "agreement": "They agree on its sign, and span 0.27 eV (22% of ωB97M-V's).", "of_which_eV": {"zero-point": -0.11, "spin–orbit": -0.37}, "dissociation_energy_of_Ir(MeCp)⁻_into_these_in_ωB97M-V_eV": 2.3}, {"ion pair": "e⁻ + Ir(MeCp) → Ir⁻ + MeCp⁺ + e⁻", "eV": {"ωB97M-V": 9.43, "PBE0-D3(BJ)": 9.34, "r²SCAN-D4": 9.25, "B2GP-PLYP-D3(BJ)": 9.42, "CCSD(T)": 9.44}, "agreement": "They agree on its sign, and span 0.19 eV (2% of ωB97M-V's).", "of_which_eV": {"zero-point": -0.06, "spin–orbit": -0.14}}]}], "notes": ["In ωB97M-V the lowest dissociative ionisation here is e⁻ + Ir(MeCp) → Ir + MeCp⁺ + 2 e⁻, at 10.83 eV. It's the lowest in the other methods too.", "In ωB97M-V the lowest dissociative attachment here is e⁻ + Ir(MeCp) → Ir + MeCp⁻, at 1.22 eV. Another is lower in r²SCAN-D4."]}, "structures": [{"species": "Ir(MeCp)", "spin": "triplet", "⟨S²⟩_in_ωB97M-V": 2.02, "spins_relaxed": ["singlet", "triplet"], "electronic_energies_of_other_low_spins_over_this_one_eV": {"singlet": {"ωB97M-V": 0.23, "PBE0-D3(BJ)": 0.27, "r²SCAN-D4": 0.25, "B2GP-PLYP-D3(BJ)": 0.26, "note": "This is a mixture of spins (⟨S²⟩ is 1.01 in ωB97M-V), so the pure singlet's gap may differ much. It's probably about twice as large."}}, "in_ωB97X-D3(BJ)": {"parts": [{"part": "Ir", "count": 1, "Hirshfeld_charge_e": 0.03, "Hirshfeld_spin": 1.61}, {"part": "MeCp", "count": 1, "distances_Å": {"Ir–C": [2.114, 2.114, 2.262, 2.263, 2.337]}, "Hirshfeld_charge_e": -0.03, "Hirshfeld_spin": 0.39}], "zero_point_energy_eV": 3.02, "atoms_Å": "Ir 0.000 0.000 0.000; C 0.123 1.694 1.495; C 0.207 0.499 2.274; C -0.707 0.119 3.402; C 1.328 -0.259 1.813; C 1.937 0.448 0.718; C 1.179 1.677 0.517; H -0.613 2.487 1.627; H -0.789 -0.975 3.495; H -1.717 0.528 3.249; H -0.328 0.510 4.361; H 1.665 -1.208 2.230; H 2.860 0.174 0.208; H 1.434 2.483 -0.170"}}, {"species": "Ir(MeCp)⁺", "spin": "doublet", "⟨S²⟩_in_ωB97M-V": 0.76, "spins_relaxed": ["doublet", "quartet"], "starts_relaxed": {"by the learned potential": 22, "by DFT": 3}, "in_ωB97X-D3(BJ)": {"parts": [{"part": "Ir", "count": 1, "Hirshfeld_charge_e": 0.46, "Hirshfeld_spin": 0.76}, {"part": "MeCp", "count": 1, "distances_Å": {"Ir–C": [2.106, 2.128, 2.146, 2.184, 2.193]}, "Hirshfeld_charge_e": 0.55, "Hirshfeld_spin": 0.24}], "zero_point_energy_eV": 3.034, "atoms_Å": "Ir 0.000 0.000 0.000; C 0.225 1.762 1.286; C 0.269 0.507 2.027; C -0.668 0.113 3.122; C 1.452 -0.232 1.616; C 2.011 0.467 0.513; C 1.256 1.711 0.318; H -0.511 2.555 1.418; H -0.728 -0.980 3.224; H -1.674 0.523 2.955; H -0.291 0.522 4.074; H 1.796 -1.177 2.036; H 2.878 0.160 -0.073; H 1.472 2.466 -0.440"}}, {"species": "Ir(MeCp)⁻", "spin": "quartet", "⟨S²⟩_in_ωB97M-V": 3.76, "spins_relaxed": ["doublet", "quartet"], "electronic_energies_of_other_low_spins_over_this_one_eV": {"doublet": {"ωB97M-V": 0.6, "PBE0-D3(BJ)": 0.49, "r²SCAN-D4": 0.47, "B2GP-PLYP-D3(BJ)": 0.61}}, "starts_relaxed": {"by the learned potential": 28, "by DFT": 4}, "in_ωB97X-D3(BJ)": {"parts": [{"part": "Ir", "count": 1, "Hirshfeld_charge_e": -0.45, "Hirshfeld_spin": 2.54}, {"part": "MeCp", "count": 1, "distances_Å": {"Ir–C": [2.245, 2.251, 2.251, 2.263, 2.264]}, "Hirshfeld_charge_e": -0.55, "Hirshfeld_spin": 0.46}], "zero_point_energy_eV": 2.992, "atoms_Å": "Ir 0.000 0.000 0.000; C -0.789 1.476 1.505; C -1.048 0.145 1.980; C -2.393 -0.427 2.327; C 0.223 -0.493 2.185; C 1.258 0.436 1.830; C 0.632 1.654 1.410; H -1.548 2.229 1.287; H -2.398 -1.520 2.191; H -3.174 -0.009 1.671; H -2.675 -0.211 3.376; H 0.370 -1.501 2.576; H 2.332 0.254 1.892; H 1.145 2.564 1.096"}}], "notes_on_the_results": {"doubts": ["CCSD(T) is unsure, since its triples move it by 0.72 eV for e⁻ + Ir(MeCp) → Ir⁺ + MeCp + 2 e⁻.", "The spin–orbit shift, which is only rough for a transition metal's ions, is 0.37 eV for Ir(MeCp) → Ir + MeCp (and over 0.3 eV for 3 more thresholds).", "The methods disagree on the spin of Ir⁺: the triplet is lower in ωB97M-V, by up to 0.13 eV. The relaxed Ir⁺ is taken as the quintet in every method.", "The methods disagree on the spin of MeCp⁺: the singlet is lower in ωB97M-V, by up to 0.04 eV. The relaxed MeCp⁺ is taken as the triplet in every method.", "In r²SCAN-D4, Ir(MeCp)⁺ at the neutral's structure slid away from the electronic state that it started in."]}, "run_times": ["ωB97X-D3(BJ) relaxations of a neutral species, with its vibrations, and its single points in four functionals and with spin–orbit coupling, and its ions at that structure, its Hartree–Fock orbitals and its dipole in small fields, in PySCF (14 atoms): 1,751 s on 8 vCPUs (AMD EPYC).", "CCSD(T) in a quadruple-zeta basis, in PySCF, 6 runs (14 atoms): 2,053 to 5,091 s each on 32 vCPUs (AMD EPYC, Intel Xeon).", "search over the ions' shapes, conformers and spins, with the learned potential OrbMol-v2, 2 runs (13 to 14 atoms): 45 to 146 s each on 4 vCPUs (AMD EPYC).", "ωB97X-D3(BJ) relaxations of a cation, with its vibrations, and its single points in four functionals and with spin–orbit coupling, in PySCF (14 atoms): 809 s on 8 vCPUs (AMD EPYC).", "ωB97X-D3(BJ) relaxations of an anion, with its vibrations, and its single points in four functionals and with spin–orbit coupling, in PySCF (14 atoms): 2,022 s on 8 vCPUs (AMD EPYC).", "ωB97X-D3(BJ) relaxations of a neutral species, with its vibrations, and its single points in four functionals and with spin–orbit coupling, and its ions at that structure, its Hartree–Fock orbitals and its dipole in small fields, in PySCF, 2 runs (1 to 13 atoms): 168 to 669 s each on 4 vCPUs (AMD EPYC).", "CCSD(T) in a quadruple-zeta basis, in PySCF, 3 runs (1 atoms): 50 to 87 s each on 4 vCPUs (AMD EPYC).", "ωB97X-D3(BJ) relaxations of a cation, with its vibrations, and its single points in four functionals and with spin–orbit coupling, in PySCF, 2 runs (1 to 13 atoms): 110 to 481 s each on 4 vCPUs (AMD EPYC).", "ωB97X-D3(BJ) relaxations of an anion, with its vibrations, and its single points in four functionals and with spin–orbit coupling, in PySCF, 2 runs (1 to 13 atoms): 156 to 534 s each on 4 vCPUs (AMD EPYC, Intel Xeon).", "CCSD(T) in a quadruple-zeta basis, in PySCF, 6 runs (13 atoms): 183 to 767 s each on 8 vCPUs (AMD EPYC)."]}